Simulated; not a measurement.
{"formula": "RbK2InSb2", "space_group": "Ibam", "property": "electric field gradients and quadrupole couplings", "method": {"name": "r²SCAN+rVV10", "program": "dft", "known_error": "In our tests on 74 crystals, 83 quadrupole couplings of various elements lay typically 10% from the measured ones, and within 25% four times in five, though small ones can be far off."}, "notes": ["The gradients are for atoms at rest. Vzz is the tensor's principal value of largest size. A coupling is the size of eQVzz/h, for the isotope's tabulated quadrupole moment Q (Stone, IAEA, INDC(NDS)-0833, 2021).", "Spin–orbit coupling is left out, which can move the gradients at and beside In and Sb. In our tests it moved some heavy elements' by next to nothing, and Bi's in Bi₂Se₃ by over half.", "The remaining notes are on the crystal's structure and ground state.", "Without spin–orbit coupling, a narrow gap in r²SCAN+rVV10 of a compound of Sb, Te, Hg or Tl can be too wide as well as too narrow.", "With spin–orbit coupling a gap in r²SCAN+rVV10 is usually too narrow, so it needn't be nearer the real one than the gap without."], "structure": {"cell": {"a": 8.885, "b": 14.828, "c": 7.457}, "sites": [["Rb", "4a", 0, 0, 0.25], ["K", "8j", 0.1816, 0.3227, 0], ["In", "4b", 0.5, 0, 0.25], ["Sb", "8j", 0.188, 0.6001, 0]], "relaxed_in": "r²SCAN+rVV10", "starting_structure": "a calculated one from the Open Quantum Materials Database"}, "values": {"sites": {"Rb": {"Vzz_1e21_V_per_m2": -6.68, "asymmetry": 0.25, "isotope": "87Rb", "quadrupole_coupling_size_MHz": 21.6, "highest_NQR_line_MHz": 10.9}, "K": {"Vzz_1e21_V_per_m2": -2.34, "asymmetry": 0.4, "isotope": "39K", "quadrupole_coupling_size_MHz": 3.41, "highest_NQR_line_MHz": 1.75}, "In": {"Vzz_1e21_V_per_m2": -0.81, "asymmetry": 0.0, "isotope": "115In", "quadrupole_coupling_size_MHz": 15.2, "highest_NQR_line_MHz": 2.54}, "Sb": {"Vzz_1e21_V_per_m2": -23.9, "asymmetry": 0.28, "Vzz_axis": "at 89° to its shortest bond (to In)", "isotope": "121Sb", "quadrupole_coupling_size_MHz": 314, "highest_NQR_line_MHz": 92.7}}}, "ground_state": {"method": "r²SCAN+rVV10", "program": "dft", "energy_above_hull_meV_per_atom": 24, "magnetic_order": "none"}, "notes_on_the_results": {"notes": ["By Löwdin's projections, Sb's p orbital along the axis of Vzz holds 1.66 electrons, and the two across it 1.28 each on average. These counts move charge from anions to cations, so they compare only between sites with like neighbours, and to about 0.03 electron. In our tests such counts followed large changes of a gradient, but not always those of about 10%."]}, "run_times": {"this_property": ["r²SCAN+rVV10 single point with electric field gradients (12 atoms, 75 k-points): 22 s on 4 vCPUs (Intel Xeon).", "r²SCAN+rVV10 single point (12 atoms, 75 k-points): 30 s on 4 vCPUs (Intel Xeon).", "Together these used 3.5 vCPU-minutes."]}}